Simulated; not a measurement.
{"formula": "CeHf3O8", "space_group": "P-1", "property": "spin–orbit splittings at the band edges", "method": {"name": "r²SCAN with spin–orbit coupling", "program": "dft", "known_error": "In our tests on 11 semiconductors with no atom heavier than tellurium, r²SCAN's split-off energies were typically 5% under the measured ones (in Carrier and Wei, arXiv:cond-mat/0403409), while its gaps are usually too narrow, and its spin splittings have had only one test against measurement (Sakano et al., arXiv:1205.3005)."}, "notes": ["The bands, and so the gap, were made self-consistent with spin–orbit coupling, with no atom moved.", "The crystal has an inversion, which with time reversal keeps every level twofold, so no band's spins are split.", "Coordinates of k are in the reciprocal axes of the conventional cell.", "The remaining notes are on the crystal's structure and ground state.", "The gap in r²SCAN is typically 20 to 30% too narrow, by our tests."], "values": {"r²SCAN_gap_without_the_coupling_eV": 2.39, "r²SCAN_gap_with_the_coupling_eV": 2.3, "valence_top_at": "near k = (−0.36, 0.15, 0.03)", "conduction_bottom_at": "near k = (0.42, −0.42, 0.04)", "valence_spin_splitting_meV": 0, "valence_spin_splitting_coefficient_α_eV_Å": 0, "conduction_spin_splitting_meV": 0, "conduction_spin_splitting_coefficient_α_eV_Å": 0}, "structure": {"cell": {"a": 5.239, "b": 5.429, "c": 10.404, "alpha": 89.47, "beta": 88.98, "gamma": 82.34}, "sites": [["Ce", "2i", 0.2369, 0.2131, 0.2633], ["Hf", "2i", 0.2225, 0.7101, 0.4822], ["Hf", "2i", 0.2289, 0.2222, 0.7698], ["Hf", "2i", 0.2333, 0.7095, 0.9865], ["O", "2i", 0.0119, 0.4838, 0.1216], ["O", "2i", 0.0455, 0.9601, 0.1212], ["O", "2i", 0.0505, 0.465, 0.6238], ["O", "2i", 0.065, 0.9808, 0.6203], ["O", "2i", 0.4281, 0.9067, 0.8629], ["O", "2i", 0.4434, 0.8539, 0.3464], ["O", "2i", 0.4483, 0.3687, 0.4094], ["O", "2i", 0.4683, 0.3985, 0.8906]], "relaxed_in": "r²SCAN", "starting_structure": "an ordered model of a disordered alloy, made by putting other elements into a structure from the Materials Project or the Crystallography Open Database and relaxing it with the learned potential PET-OMat"}, "ground_state": {"method": "r²SCAN", "program": "dft", "energy_above_hull_meV_per_atom": 62, "magnetic_order": "none"}, "notes_on_the_results": {"notes": ["Without the coupling, neither edge is a threefold level that lies clear of the other bands, so no split-off energy is given."]}, "run_times": {"this_property": ["r²SCAN+SOC single point with band energies (24 atoms, 40 k-points, with a search for the band edges over many further k-points): 26 min on 16 vCPUs (AMD EPYC)."]}}